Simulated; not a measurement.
{"material": "amorphous B₇₃N₂₇ at 2.450 g/cm³", "family": "covalent amorphous films", "design": {"base": "B", "second": "N", "second_percent": 27, "third": null, "third_percent": 0, "fourth": null, "fourth_percent": 0, "packing": 81}, "nominal_atomic_percent": {"B": 73.0, "N": 27.0}, "method": "Learned potentials (NEPs) cooled 6 melts of about 100 atoms (starting temperature 3600 to 3700 K) at 7.8 to 8.2 K/ps, at the design's density. Of several coolings of each, the amorphous one of lowest energy was annealed by the learned potential PET-MAD. The amorphous ones were 5 from NEP89. r²SCAN+rVV10 then relaxed each glass's atoms at 0 K. Springs hindered gas molecules from forming while it was hot, and where there is Si they also hinder any O from bonding to C or H. The density is an input. So fast a quench leaves far more dangling bonds than a real film has, and the composition may really crystallise or unmix. VASP then calculated the cells in r²SCAN+rVV10 at one k-point, without spin. A cell counts as relaxed if no force is over 0.15 eV/Å. A learned potential proposes how the ions follow a strain or a field, and directions in which it slides are pinned. That can leave one cell's modulus a fifth too high. The moduli are Voigt's averages, an upper bound. Neighbours are counted within 0.4 Å of the sum of their covalent radii but not across four-membered rings, and their means are over the atoms other than hydrogen. The mean bond length averages each kind of bond's median, and leaves out bonds to hydrogen. The formation energy is from the elements' crystals and molecules, whose runs had their own cutoff and k-meshes, with no correction. The electrons' responses are plain r²SCAN's. The spectrum is of independent electrons on a finer mesh, with the empty bands raised by HSE06's shift. The index is at 633 nm, from ε∞ in a finite field, with that spectrum's dispersion. A defect's absorption can pull a cell's index below √ε∞.", "check_against_measurements": {"summary": "Against measurements on deposited films, at their measured densities, this method's mean error, and its root-mean-square error in a change, were: Young's modulus 15% high and 31% (9 cases, and 4 with no value); index 31% high and 76% (10 cases, and 7 with no value); dielectric constant κ 4% low and 23% (13 cases, and 1 with no value). Over amorphous materials of all sorts, they were 1% high and 2% for 50 bond lengths, and 1% high and 13% for 53 coordination numbers. The index did no better than predicting no change. No formation energy or thermal conductivity was compared.", "properties": {"Young's modulus": {"bar": "missed, with an error in a change of 31%, against a bar of 22% and 143% for predicting no change", "least_change_taken_as_resolved": "37%"}, "dielectric constant κ": {"bar": "missed, with an error in a change of 23%, against a bar of 15% and 40% for predicting no change", "least_change_taken_as_resolved": "27%"}, "mean bond length": {"bar": "missed, with an error in a change of 2.7% among films, against a bar of 2% and 22% for predicting no change", "least_change_taken_as_resolved": "4%"}, "mean coordination number": {"bar": "missed, with an error in a change of 13% (15% among films), against a bar of 10% and 69% for predicting no change", "least_change_taken_as_resolved": "17%"}}, "failed": {"refractive index": "an error in a change of 76%, against a bar of 3.5% and 18% for predicting no change"}}, "caution": "Some of these results are doubtful; see the notes after them.", "density_g_per_cm3": {"mean": 2.45, "standard_error": 0.0, "cells": 5}, "youngs_modulus_gpa": {"mean": 336.546, "standard_error": 8.772, "cells": 5}, "mean_coordination": {"mean": 4.392, "standard_error": 0.022, "cells": 5}, "mean_bond_length_angstrom": {"mean": 1.667, "standard_error": 0.005, "cells": 5}, "formation_energy_ev_per_atom": {"mean": -0.355, "standard_error": 0.011, "cells": 5}, "pressure_gpa": {"mean": -3.043, "standard_error": 1.573, "cells": 5}, "reuss_lower_bound_on_youngs_modulus_gpa": 314.908, "neighbours": {"B": {"B": {"number": 3.501, "median_distance_angstrom": 1.781}, "N": {"number": 1.258, "median_distance_angstrom": 1.509}}, "N": {"B": {"number": 3.4, "median_distance_angstrom": 1.509}}}, "notes_on_the_results": {"remarks": ["1 of the 6 melts ended with crystallites or stacked layers, and is left out.", "Cell 2 gave no response to a field. Its ε∞ was very uneven or far too large, as a level in the gap can make it, and is left out.", "Cell 3 gave no response to a field. Its ε∞ was very uneven or far too large, as a level in the gap can make it, and is left out.", "Cell 4 gave no response to a field. Its ε∞ was very uneven or far too large, as a level in the gap can make it, and is left out.", "HSE06's highest filled and lowest empty levels at Γ, which may be a defect's, lie 1.17, 0.91, 0.63, 1.19 eV apart in the cells. It puts the six levels on each side of the gap 0.58 eV further apart, on average, than r²SCAN does."]}, "run_times": ["melt and quenches on learned NEPs in LAMMPS, and an anneal on PET-MAD-S 1.6, 6 runs (100 atoms): 5,503 to 5,598 s each on 4 vCPUs (AMD EPYC).", "r²SCAN+rVV10 relaxation in VASP, 5 runs (100 atoms): 451 to 1,183 s each on 16 vCPUs (AMD EPYC, Intel Xeon).", "r²SCAN response to a field in VASP, 4 runs (100 atoms): 499 to 1,156 s each on 16 vCPUs (AMD EPYC, Intel Xeon).", "r²SCAN+rVV10 force constants in VASP, 3 runs (100 atoms): 397 to 798 s each on 16 vCPUs (AMD EPYC, Intel Xeon).", "r²SCAN+rVV10 elastic constants in VASP, 5 runs (100 atoms): 495 to 911 s each on 16 vCPUs (AMD EPYC, Intel Xeon).", "HSE06 levels in VASP, 4 runs (100 atoms): 39 to 99 s each on 16 vCPUs (AMD EPYC, Intel Xeon).", "r²SCAN optical spectrum in VASP, 4 runs (100 atoms): 155 to 304 s each on 16 vCPUs (Intel Xeon).", "r²SCAN+rVV10 force constants in VASP, with no result: 389 s on 16 vCPUs (AMD EPYC)."]}